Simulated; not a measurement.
{"formula": "Ba3CaSb2O9", "space_group": "C2/c", "property": "surface energy and band edges", "of": {"face": "(0 0 1)", "termination": "half a plane of BaO, with O at 0.20 Å and Sb at 1.42 Å beneath it as cut"}, "method": {"name": "r²SCAN on a slab, with HSE06 for the band edges that are marked so", "program": "dft", "known_error": "In our tests on ten faces, ionisation energies were on average 0.4 eV off in HSE06 and 0.8 in r²SCAN, and up to 1.1 and 1.7 too low (MgO), and seven faces' affinities 0.3 and 0.4 eV off on average, and up to 0.9 and 1.2; the surface energy is untested."}, "notes": ["The band edges are the crystal's own, and leave out the face's states in the gap.", "The cut leaves half of one plane on each side, and a face that ends in a whole plane can have very different values.", "The slab is bare and stoichiometric. A learned potential (PET-OMat) chose its cut and starting positions, from which r²SCAN relaxed it, with its middle held. A reconstruction may have been missed.", "The values leave out spin–orbit coupling.", "The remaining notes are on the crystal's structure and ground state.", "The gap in r²SCAN is typically 20 to 30% too narrow, by our tests."], "caution": "Some of these results are doubtful; see the notes after them.", "values": {"surface_energy_J_per_m2": 1.12, "ionisation_energy_eV": 6.19, "electron_affinity_eV": 1.95, "ionisation_energy_hse06_eV": 6.98, "electron_affinity_hse06_eV": 1.73, "gap_at_face_eV": 2.89, "filled_surface_states_above_valence_top_eV": 0.81, "empty_surface_states_below_conduction_bottom_eV": 0.54, "tensile_surface_stress_averaged_over_directions_N_per_m": 0.0, "outer_atoms_move_out_from_slab_middle_A": {"Ba": 0.03, "O": -0.45}}, "structure": {"cell": {"a": 6.023, "b": 10.402, "c": 14.898, "beta": 92.04}, "sites": [["Ba", "4e", 0, 0.0066, 0.25], ["Ba", "8f", 0.0094, 0.3331, 0.5917], ["Ca", "4a", 0, 0, 0], ["Sb", "8f", 0.0201, 0.3339, 0.1544], ["O", "4e", 0, 0.4803, 0.25], ["O", "8f", 0.0448, 0.1729, 0.0914], ["O", "8f", 0.1939, 0.4111, 0.4285], ["O", "8f", 0.2165, 0.2624, 0.2632], ["O", "8f", 0.2217, 0.0888, 0.8964]], "relaxed_in": "r²SCAN", "starting_structure": "a measured one from the Crystallography Open Database", "slab": {"atoms": 120, "thickness_A": 29.8, "surface_cell": {"a": 6.02, "b": 10.4, "gamma": 90.0}}}, "ground_state": {"method": "r²SCAN", "program": "dft", "energy_above_hull_meV_per_atom": 0, "magnetic_order": "none"}, "notes_on_the_results": {"notes": ["Relaxing moves O atoms by up to 1.3 Å, so the values are of a face that has rearranged, and may no longer end as it was cut.", "The cut breaks 22.3 Ba–O (2.70 to 3.31 Å) and 9.6 Sb–O (2.09 to 2.11 Å) bonds per nm², besides 3.2 Ba–O (3.44 Å) contacts, for the two new faces together.", "Another cut of this face gives 1.09 J/m²."]}, "run_times": {"this_property": ["The learned potential PET-OMat, first guess at the structure, which DFT may not use (30 atoms): 9 s on 4 vCPUs (Intel Xeon).", "The learned potential PET-OMat, screening and relaxations of candidate slabs, 3 runs (at most 128 atoms): from 2.5 min (1 face) to 10 min (14 faces) on 16 vCPUs (Intel Xeon), summing to 16 min.", "r²SCAN relaxation in a fixed cell, 10 runs (cell with vacuum): from 22 s (60 atoms, 6 k-points, 7 steps) to 4.1 min (180 atoms, 4 k-points, 8 steps) on 16 vCPUs, summing to 19 min.", "r²SCAN single point, 17 runs: from 8 s (30 atoms, 40 k-points) to 3.3 min (180 atoms, 4 k-points, cell with vacuum) on 16 vCPUs, summing to 17 min.", "r²SCAN single point, 2 runs: 29 s (30 atoms, 32 k-points) and 51 s (60 atoms, 2 k-points, cell with vacuum) on 4 vCPUs (Intel Xeon).", "r²SCAN single point with band energies, 5 runs (cell with vacuum): from 1.8 min (90 atoms, 8 k-points, bands at 17 k-points) to 8.4 min (180 atoms, 4 k-points, bands at 12 k-points) on 16 vCPUs, summing to 21 min.", "r²SCAN single point with band energies, 2 runs (30 atoms, bands at 1 k-point): 13 s (12 k-points) and 28 s (24 k-points) on 4 vCPUs (Intel Xeon).", "HSE06 single point with band energies (30 atoms, 12 k-points, bands at 2 k-points): 34 s on 16 vCPUs (AMD EPYC).", "HSE06 single point, 5 runs (cell with vacuum): from 47 s (60 atoms, 2 k-points) to 6.6 min (120 atoms, 2 k-points) on 16 vCPUs, summing to 14 min.", "Together these used 24 vCPU-hours.", "These runs were for 5 cuts of its faces together."]}}